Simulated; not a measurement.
{"formula": "CsPuH2Br8", "space_group": "P-1", "property": "relaxed structure and formation energy", "method": {"name": "r²SCAN+rVV10", "program": "dft", "known_error": "On compounds of Pa to Cm in our tests, with or without rVV10, it missed over 50 measured formation enthalpies by 0.07 to 0.08 eV per atom and 147 volumes by 2.2% on average."}, "notes": ["The values with spin–orbit coupling rest on a further run, with no atom moved and the spins started along c. All the others leave it out. With Pa to Cm we haven't tested the coupling's effect on the formation energy against measurement, and it can differ much between functionals and between programs.", "The hull is built from a list of measured and predicted phases of these elements, in the same method. Most of those were relaxed by a learned potential and then loosely by DFT, which in a few left the potential's cell as it was.", "In our tests the cohesive energies of Th to Cm missed by up to 1 eV per atom.", "The density takes Pu's mass number as 244.", "A label such as Br1 counts that element's sites, in the structure's order.", "Our list of phases has no other structure of this formula, so none was compared.", "A partly filled 5f shell has several states in r²SCAN, and a calculation can end in one that is up to 0.1 eV per atom above the lowest, with another gap and another ranking of the magnetic orders.", "The moments on plutonium are the spins alone, without the orbital moment, which opposes the spin and is usually as large or larger. The real moments on plutonium, and their order, may be quite different, or they may vanish.", "Plutonium has no stable isotope, so this crystal is radioactive.", "Its gap is called direct or indirect in the zone of the magnetic cell, which is twice as large as the crystal's primitive cell and folds its bands. r²SCAN puts the filled 5f levels of plutonium too high and the empty ones too low, so the real gap may be much wider than r²SCAN's, as it was by 1.5 to 2 eV in our tests of three dioxides.", "r²SCAN+rVV10 can choose the wrong magnetic order, or give one to a crystal that really has none."], "caution": "Some of these results are doubtful; see the notes after them.", "structure": {"cell": {"a": 6.786, "b": 6.678, "c": 9.397, "alpha": 91.41, "beta": 61.28, "gamma": 81.5}, "sites": [["Cs", "1a", 0, 0, 0], ["Pu", "1b", 0, 0, 0.5], ["H", "2i", 0.4518, 0.3914, 0.7232], ["Br", "2i", 0.3219, 0.7774, 0.5508], ["Br", "2i", 0.0032, 0.3211, 0.672], ["Br", "2i", 0.324, 0.1113, 0.2252], ["Br", "2i", 0.3229, 0.4517, 0.897]], "relaxed_in": "r²SCAN+rVV10", "before_relaxation": {"source": "a calculated one from the Alexandria database", "space_group": "P-1", "cell": {"a": 7.343, "b": 7.349, "c": 10.138, "alpha": 77.75, "beta": 72.56, "gamma": 75.92}, "sites": [["Cs", "1a", 0, 0, 0], ["Pu", "1b", 0, 0, 0.5], ["H", "2i", 0.2684, 0.5663, 0.7381], ["Br", "2i", 0.2216, 0.6477, 0.5152], ["Br", "2i", 0.2237, 0.1108, 0.6234], ["Br", "2i", 0.2384, 0.0983, 0.2464], ["Br", "2i", 0.2924, 0.5059, 0.8805]]}}, "values": {"formation_energy_eV_per_atom": -1.091, "energy_above_hull_meV_per_atom": 42, "cohesive_energy_eV_per_atom": 2.84, "band_gap_eV": 0.85, "gap_is_direct": true, "least_direct_gap_eV": 0.85, "density_g_per_cm3": 4.61, "volume_Å3_per_atom": 30.59, "magnetic_order": "antiferromagnetic", "kind_of_order_is_decided_in_this_method": true, "net_moment_μB_per_formula_unit": 0.0, "formation_energy_with_spin_orbit_eV_per_atom": -1.112, "band_gap_with_spin_orbit_eV": 0.91, "dimensions_of_bonding": 3, "is_polar": false, "nearest_neighbours_Å": {"H–Br": 1.44, "Pu–Br": 2.66, "Cs–Br": 3.79}, "neighbours": {"Cs": "12 Br at 3.79 to 3.96 Å [CsBr₁₂ cuboctahedron]", "Pu": "6 Br (2 at 2.66, 2 at 2.68 and 2 at 2.70 Å) [PuBr₆ octahedron]", "H": "1 Br at 1.44 Å, facing 1 Br at 2.41 Å (Br–H···Br 168°)", "Br1": "1 H at 2.41 Å (bonded to another atom), 1 Pu at 2.70 Å and 1 Cs at 3.83 Å", "Br2": "1 Pu at 2.66 Å and 1 Cs at 3.79 Å", "Br3": "1 Pu at 2.68 Å and 2 Cs at 3.84 and 3.96 Å", "Br4": "1 H at 1.44 Å and 2 Cs at 3.82 and 3.86 Å (Cs–Br–Cs 121°)"}, "lowest_mixture_of_other_formulas": [{"formula": "Cs2PuBr6", "space_group": "Fm-3m", "share_of_atoms": 0.375, "formation_energy_eV_per_atom": -1.905, "structure_is_by_analogy": true}, {"formula": "HBr", "space_group": "Cmc2_1", "share_of_atoms": 0.333, "formation_energy_eV_per_atom": -0.264, "structure_is_from": "the Materials Project"}, {"formula": "PuBr4", "space_group": "C2/c", "share_of_atoms": 0.208, "formation_energy_eV_per_atom": -1.583, "structure_is_by_analogy": true}, {"formula": "Br2", "share_of_atoms": 0.083}], "energy_above_that_mixture_meV_per_atom": 42}, "notes_on_the_results": {"notes": ["DFT reaches this structure both by itself and after a learned potential has taken the relaxation's first steps. No distortion of lower symmetry was looked for, except any that an order of spins or orbitals brings, so the crystal may be unstable against one.", "The crystal's relaxation moved far from the starting structure.", "The crystal's strongest bonds, judged by their lengths, formed layers before its relaxation, and now form a three-dimensional network. A bond that joins them, Cs–Br, has shortened from 5.89 to 3.82 Å.", "The formation energy is relative to bcc Cs, distorted δ-Pu (not its usual form, antiferromagnetic in r²SCAN+rVV10, unlike the real metal), H₂ molecules and solid Br₂."]}, "run_times": {"relaxation_and_ground_state": ["The learned potential PET-OMat, first guess at the structure, which DFT may not use (12 atoms): 9 s on 4 vCPUs (AMD EPYC).", "r²SCAN+rVV10 single point, 26 runs (spin-polarised): from 58 s (12 atoms, 48 k-points, light settings) to 6.4 min (12 atoms, 144 k-points) on 16 vCPUs, summing to 82 min.", "r²SCAN+rVV10 relaxation, unconverged (12 atoms, 48 k-points, spin-polarised, 30 steps): 22 min on 16 vCPUs (Intel Xeon).", "r²SCAN+rVV10 relaxation, 5 runs (12 atoms, spin-polarised): from 92 s (60 k-points, 2 steps) to 31 min (60 k-points, 29 steps) on 16 vCPUs, summing to 43 min.", "r²SCAN+rVV10 single point with band energies, 3 runs (24 atoms, spin-polarised): from 2.0 min (60 k-points, bands at 31 k-points) to 4.7 min (60 k-points, bands at 141 k-points) on 16 vCPUs, summing to 9.3 min.", "r²SCAN+rVV10+SOC single point with band energies (24 atoms, 18 k-points, bands at 15 k-points): 9.4 min on 16 vCPUs (AMD EPYC).", "Together these used 44 vCPU-hours."]}}